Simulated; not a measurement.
{"material": "amorphous Al₄₆Zr₃₈Hf₁₆ oxide", "nominal_atomic_percent": {"Al": 16.61, "Hf": 5.78, "O": 63.9, "Zr": 13.72}, "how_its_cells_were_made": "The learned potential PET-MAD-S 1.6 cooled 6 melts of about 99 atoms (starting temperature 3300 to 4300 K) at 73 to 94 K/ps, with its pressure corrected to DFT's, to 45% of their starting temperature, and then to 300 K in a few ps. VASP, in r²SCAN+rVV10 without spin, then relaxed each glass's atoms and volume at 0 K. Springs kept the hot anions from pairing. So fast a quench leaves more disorder than a real glass has, and the composition may really crystallise or unmix.", "cell": "Number 5 of 6. One cell's values scatter about the glass's.", "atoms_in_the_cell": {"Al": 16, "Hf": 6, "O": 62, "Zr": 13}, "structure": {"method": "A learned potential's quench, last relaxed in r²SCAN+rVV10 by our DFT code.", "cubic_cell_side_angstrom": 10.444, "positions_angstrom": {"Al": [[1.14, 3.76, 5.94], [2.0, 10.17, 7.17], [0.58, 2.28, 9.09], [2.09, 6.23, 5.52], [7.77, 5.28, 10.42], [8.88, 8.52, 8.55], [1.04, 7.82, 9.27], [5.9, 2.4, 9.86], [2.7, 5.19, 2.96], [3.16, 0.54, 3.12], [1.67, 9.11, 4.76], [0.33, 2.11, 3.32], [4.04, 2.85, 5.03], [6.64, 8.15, 0.47], [10.43, 7.24, 3.32], [3.36, 2.41, 7.94]], "Hf": [[5.05, 5.8, 4.69], [2.88, 2.45, 0.89], [0.36, 5.27, 0.96], [8.48, 4.63, 3.34], [0.57, 10.03, 0.95], [7.12, 1.7, 4.87]], "O": [[4.34, 6.39, 8.97], [8.39, 5.05, 7.57], [6.62, 4.28, 9.52], [0.34, 2.4, 5.03], [10.25, 1.27, 10.44], [3.36, 0.65, 7.89], [10.22, 3.71, 10.02], [1.2, 5.38, 6.81], [4.25, 1.32, 1.97], [6.53, 6.44, 0.44], [0.82, 10.19, 5.8], [0.16, 3.17, 7.51], [4.91, 8.76, 0.62], [1.03, 7.49, 4.8], [8.17, 2.47, 6.4], [4.1, 4.18, 3.81], [1.91, 1.76, 2.68], [4.95, 3.0, 8.29], [6.54, 0.18, 3.62], [9.52, 6.07, 2.38], [8.85, 7.87, 4.43], [1.98, 9.6, 3.08], [7.45, 7.66, 7.48], [7.99, 4.21, 1.3], [8.75, 0.39, 4.94], [5.07, 9.05, 8.13], [7.92, 2.69, 3.37], [3.74, 6.27, 6.26], [1.49, 6.58, 2.29], [2.18, 8.8, 8.3], [4.39, 9.44, 3.05], [10.19, 3.49, 2.39], [6.18, 5.5, 6.48], [4.65, 3.29, 0.43], [7.25, 9.01, 1.85], [1.27, 6.11, 9.77], [8.7, 10.13, 7.68], [7.21, 1.9, 8.71], [10.14, 8.75, 2.38], [1.72, 4.8, 4.46], [5.24, 0.63, 9.91], [0.79, 0.82, 8.02], [2.83, 3.05, 6.35], [6.93, 5.75, 3.99], [9.76, 0.83, 2.44], [3.12, 9.24, 5.77], [2.15, 4.22, 1.5], [5.75, 7.82, 5.31], [7.0, 1.65, 0.91], [7.45, 8.99, 9.63], [10.21, 8.94, 9.93], [3.92, 1.15, 4.6], [10.16, 7.38, 7.97], [3.44, 6.77, 3.86], [2.37, 0.49, 0.3], [9.24, 6.06, 10.09], [9.29, 5.17, 5.06], [2.31, 2.79, 9.35], [5.72, 3.06, 5.59], [6.18, 0.31, 6.27], [2.18, 8.48, 0.4], [4.04, 6.08, 1.6]], "Zr": [[8.88, 2.37, 1.12], [5.26, 7.19, 7.42], [4.98, 9.67, 5.07], [6.84, 3.65, 7.42], [3.28, 7.92, 2.04], [9.84, 1.16, 6.55], [4.84, 5.27, 10.43], [8.02, 6.51, 5.84], [8.54, 9.55, 3.4], [3.61, 9.7, 9.55], [6.74, 10.42, 8.22], [5.8, 0.14, 1.61], [10.26, 5.24, 8.32]]}}, "density": {"method": "The volume that VASP's r²SCAN+rVV10 gave after the learned potential's quench.", "known_error": "It was 4% from the measured density (root mean square) in 45 oxide glasses and dense films.", "g_per_cm3": 5.36}, "thermal_conductivity": {"method": "Calculated by the harmonic theory of Allen and Feldman, in r²SCAN+rVV10 without spin, by our plane-wave PAW DFT code. That relaxed the cell's atoms again at its volume, to 0.003 eV/Å, and found its force constants by perturbation theory, at 500 eV and Γ. They were interpolated to 4×4×4 wavevectors, with the long-ranged forces of the Born charges. A mode's diffusivity sums its couplings to the others by the heat flux, and we gave that sum's delta function a Gaussian's standard deviation of 1.3 meV, which is four spacings of the lower half of the modes. The modes have Bose–Einstein statistics, and the structure is frozen at every temperature. Anharmonicity, the long free paths of sound waves, any electrons' heat and a film's interfaces are left out.", "known_error": "It usually reads low, and it failed its check on films. For about 55 bulk oxide glasses at room temperature, it gave a median 0.8 of the measured value, and 0.65 to 1.1 for eight in ten. About a quarter of those were measured as diffusivities, which we multiplied by our own heat capacities. For 19 oxide and nitride films the median was 0.8 too, but that range was 0.5 to 1.6, and it predicted the changes between one laboratory's films no better than assuming none. In–Zn and In–Ga–Zn oxides read 0.45 to 0.75, and no oxide of Hf or Zr could be checked. Other temperatures are nearly unchecked, and the cold values can be much lower still, as Si₃N₄'s was at 100 K.", "at_300_k_w_per_m_k": 0.996, "along_x_y_and_z_at_300_k_w_per_m_k": [0.963, 1.0, 1.02], "by_temperature_w_per_m_k": {"100 K": 0.426, "150 K": 0.633, "200 K": 0.792, "250 K": 0.91, "300 K": 0.996, "400 K": 1.11, "500 K": 1.17, "600 K": 1.21}}, "dielectric_response": {"method": "Perturbation theory in r²SCAN+rVV10 by our DFT code, on a shifted 2×2×2 mesh, with the ions' part from the harmonic modes at Γ. One soft mode can dominate that part in a cell.", "known_error": "These weren't themselves checked against measurements. In 356 oxide cells both constants were a median 2% above those of a method in VASP, whose static constant erred by about 25% against measured oxides. That one was 1.6 to 1.8 times too high for five of nine films with much La or Zr, and only 0.4 to 0.6 of the four highest measured constants, those of Nb₂O₅, SrTa₂O₆, LaLuO₃ and a bismuth borate.", "electronic_dielectric_constant": 3.86, "static_dielectric_constant": 14.7, "mean_born_charges_e": {"Al": 2.96, "Hf": 4.82, "O": -2.27, "Zr": 4.95}}, "run_times": ["r²SCAN+rVV10 relaxation, perturbation theory with a field and Allen–Feldman sums in our DFT code (97 atoms): 476 s on 16 vCPUs (AMD EPYC)."]}